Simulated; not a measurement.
{"formula": "Na3BiPu2Se6", "space_group": "C2/m", "property": "orbital make-up of the electronic states", "method": {"name": "r²SCAN+rVV10, with Löwdin's projections of the states", "program": "our DFT code", "known_error": "In our tests on 61 crystals, our DFT code and VASP agreed within 0.05 eV on a centre and 1 point on a share nine times in ten, but another choice of orbitals often changes a share by 10 to 60% of itself, and typically moves a centre by 0.1 eV, or by 0.3 for an early metal's d and 0.7 for a metal's p."}, "notes": ["Our DFT code projects the states on free atoms' orbitals, made orthogonal by Löwdin's method, and our own script averages over energy, so counts and shares are approximate.", "A shell's centre is the mean energy of the middle 80% of its filled states, over all its element's atoms, and its marks are the means around their 10% and 90% points. Its count includes its share of the bonds, so a formally empty shell has one too.", "Energies are from the valence-band top, and states are counted down to −12 eV, or −17 for Bi 6s, Bi 6p, Pu 6d and Se 4p. A shell may have gaps between its marks, so its centre is a mean and needn't be a level. Weight in a distant band can pull a mark far out, and the centre too.", "In reality the 5f states of Pu are much changed by spin–orbit coupling and by correlation, which are left out, so their figures are only a rough guide.", "The shares of the highest filled and the lowest empty state are means over any states that are degenerate with them. Those within 0.3 eV can differ, since a flatter band nearby can outweigh that state.", "The rest of the states lies in shells that aren't named, such as most elements' outer s, or in no orbital, as between the atoms. Most metals' empty p shells aren't projected on, so their neighbours' counts and shares take in part of that weight.", "The d shell of Pu is wide enough to take in part of the neighbours' states, so its weight in the filled states can be too high.", "These states are calculated without spin–orbit coupling, which would split Bi 6p and Se 4p.", "The remaining notes are on the crystal's structure and ground state.", "A partly filled 5f shell has several states in r²SCAN, and a calculation can end in one that is up to 0.1 eV per atom above the lowest, with another gap and another ranking of the magnetic orders.", "r²SCAN puts the filled 5f levels of plutonium too high and the empty ones too low, so the real gap may be much wider than r²SCAN's.", "With spin–orbit coupling a gap in r²SCAN+rVV10 is usually too narrow, so it needn't be nearer the real one than the gap without.", "r²SCAN+rVV10 can choose the wrong magnetic order, or give one to a crystal that really has none."], "caution": "The crystal's structure or ground state is in some doubt; see the notes after the results.", "structure": {"cell": {"a": 7.309, "b": 12.652, "c": 7.273, "beta": 109.51}, "sites": [["Na", "2a", 0, 0, 0], ["Na", "4g", 0, 0.3365, 0], ["Bi", "2d", 0, 0.5, 0.5], ["Pu", "4h", 0, 0.1671, 0.5], ["Se", "4i", 0.2443, 0, 0.738], ["Se", "8j", 0.2473, 0.3328, 0.7389]], "relaxed_in": "r²SCAN+rVV10", "starting_structure": "a calculated one from the Alexandria database"}, "values": {"filled_shells": {"Bi 6s": {"electrons_per_atom": 2.0, "centre_eV": -10.41, "lower_mark_eV": -13.6, "upper_mark_eV": -3.0}, "Bi 6p": {"electrons_per_atom": 2.2, "centre_eV": null, "lower_mark_eV": null, "upper_mark_eV": -2.8}, "Pu 6d": {"electrons_per_atom": 2.0, "centre_eV": null, "lower_mark_eV": null, "upper_mark_eV": -1.8}, "Pu 5f": {"electrons_per_atom": 5.3, "centre_eV": -0.58, "lower_mark_eV": -1.9, "upper_mark_eV": -0.1}, "Se 4p": {"electrons_per_atom": 4.7, "centre_eV": -2.44, "lower_mark_eV": -4.0, "upper_mark_eV": -1.4}}, "shares_within_0.3_eV_of_the_valence_band_top_percent": {"Pu 5f": 92, "Se 4p": 6, "Pu 6d": 1, "the rest": 1}, "shares_within_0.3_eV_of_the_conduction_band_bottom_percent": {"Pu 5f": 87, "Se 4p": 8, "Pu 6d": 2, "Bi 6p": 1, "the rest": 2}, "shares_of_the_highest_filled_state_percent": {"Pu 5f": 99, "Se 4p": 1}, "shares_of_the_lowest_empty_state_percent": {"Pu 5f": 87, "Bi 6p": 4, "Pu 6d": 4, "Se 4p": 3, "the rest": 2}}, "ground_state": {"method": "r²SCAN+rVV10", "program": "our DFT code", "energy_above_hull_meV_per_atom": 0, "magnetic_order": "antiferromagnetic"}, "notes_on_the_results": {"notes": ["Part of Bi 6p lies far down, among the s bands, which pull its lower mark down to −10.3 eV, and can pull its centre too, which comes out at −4.35 eV, so neither is given as a value.", "Part of Pu 6d lies far down, among the s bands, which pull its lower mark down to −12.7 eV, and can pull its centre too, which comes out at −4.55 eV, so neither is given as a value.", "The remaining notes are on the crystal's structure and ground state.", "The ground state's moments on plutonium are the spins alone, without the orbital moments that spin–orbit coupling brings. The real moments on plutonium, and their order, may be quite different, or they may vanish.", "In its magnetic order, a distortion shifts atoms by up to 0.01 Å, which is averaged out in the structure that is given.", "The ground state's band edges weren't searched for again with spin–orbit coupling, so its gap with that may be too wide."]}, "run_times": {"this_property": ["Our DFT code, r²SCAN+rVV10 single point with density of states (48 atoms, 48 k-points, 144-point k-mesh for the density of states, spin-polarised): 23 min on 32 vCPUs (Intel Xeon)."]}}